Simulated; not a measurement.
{"formula": "TlNiAtO6", "space_group": "P312", "property": "relaxed structure and formation energy", "method": {"name": "r²SCAN+U (U = 2.4 eV on Ni)", "program": "our DFT code", "known_error": "On oxides and halides with a U in our tests, it missed measured formation enthalpies by 0.03 eV per atom and volumes by 1% on average."}, "notes": ["DFT took every step of the relaxation. No distortion of lower symmetry was looked for, except any that an order of spins or orbitals brings, so the crystal may be unstable against one.", "The values with spin–orbit coupling rest on a further run, with no atom moved and the spins started along c. All the others leave it out. In our tests on six compounds, our DFT code and VASP differed by 0.01 eV per atom on average in the coupling's effect on the formation energy.", "The hull is built from a list of measured and predicted phases of these elements, in the same method. Most of those were relaxed by a learned potential and then loosely by DFT, which in a few left the potential's cell as it was.", "The energies of the metals with a U, and of O₂, F₂ and Cl₂, each have a shift that is fitted to measured formation enthalpies.", "The states at the Fermi level are averaged over about 0.1 eV.", "Our list of phases has no other structure of this formula, so none was compared.", "Nearly all the compounds of At from which the hull is built are copies of like elements' compounds, so a missing competing phase is likelier than usual.", "Spin–orbit coupling, left out unless a result names it, is strong in At. In our r²SCAN tests it raised four astatides' formation energies by 0.2 eV per At atom, lowered KAtF₄'s by as much, and narrowed the astatides' gaps by up to 0.9 eV.", "Astatine has no stable isotope, so this crystal is radioactive.", "r²SCAN+U can choose the wrong magnetic order, or give one to a crystal that really has none."], "caution": "Some of these results are doubtful; see the notes after them.", "values": {"formation_energy_eV_per_atom": -0.619, "energy_above_hull_meV_per_atom": 90, "band_gap_eV": 0.0, "states_at_fermi_level_per_eV_per_atom": 0.12, "unenhanced_sommerfeld_coefficient_mJ_per_K2_per_mol_of_atoms": 0.29, "density_g_per_cm3": 8.23, "volume_Å3_per_atom": 12.76, "magnetic_order": "ferromagnetic", "kind_of_order_is_decided_in_this_method": false, "net_moment_μB_per_formula_unit": 1.96, "formation_energy_with_spin_orbit_eV_per_atom": -0.524, "band_gap_with_spin_orbit_eV": 0.0, "states_at_fermi_level_with_spin_orbit_per_eV_per_atom": 0.12, "dimensions_of_bonding": 3, "is_polar": false, "nearest_neighbours_Å": {"At–O": 2.01, "Ni–O": 2.03, "Tl–O": 2.28}, "neighbours": {"Tl": "6 O at 2.28 Å [TlO₆ octahedron]", "Ni": "6 O at 2.03 Å [NiO₆ octahedron, angles 82 to 93°]", "At": "6 O at 2.01 Å", "O": "1 At at 2.01 Å, 1 Ni at 2.03 Å (At–O–Ni 98°) and 1 Tl at 2.28 Å"}, "shortest_distances_of_other_pairs_Å": {"Tl–Ni": 3.87}, "lowest_mixture_of_other_formulas": [{"formula": "NiAt2O6", "space_group": "P2_1", "share_of_atoms": 0.5, "formation_energy_eV_per_atom": -0.657, "structure_is_by_analogy": true}, {"formula": "Tl2O3", "space_group": "Ia-3", "share_of_atoms": 0.278, "formation_energy_eV_per_atom": -0.872, "structure_is_from": "the Materials Project"}, {"formula": "Ni7O8", "space_group": "Fm-3m", "share_of_atoms": 0.119, "formation_energy_eV_per_atom": -1.166, "structure_is_from": "our own calculations"}, {"formula": "O2", "share_of_atoms": 0.103}], "energy_above_that_mixture_meV_per_atom": 90}, "structure": {"cell": {"a": 5.27, "c": 4.775}, "sites": [["Tl", "1a", 0, 0, 0], ["Ni", "1d", "1/3", "2/3", 0.5], ["At", "1f", "2/3", "1/3", 0.5], ["O", "6l", 0.36, 0.003, 0.7309]], "relaxed_in": "r²SCAN+U (U = 2.4 eV on Ni)", "before_relaxation": {"source": "a guess, made by putting other elements into another crystal's structure, with its cell estimated from like compounds, by learned potentials and a fit to DFT's volumes", "space_group": "P312", "cell": {"a": 5.187, "c": 4.701}, "sites": [["Tl", "1a", 0, 0, 0], ["Ni", "1d", "1/3", "2/3", 0.5], ["At", "1f", "2/3", "1/3", 0.5], ["O", "6l", 0.373, 0.0175, 0.7223]]}}, "notes_on_the_results": {"notes": ["Through its 6 O, Tl shares corners with 6 Ni and 6 At. Through its 6 O, Ni shares edges with 3 At, and corners with 6 Tl. Through its 6 O, At shares edges with 3 Ni, and corners with 6 Tl.", "The formation energy is relative to hcp Tl, Ni's fitted energy, solid At₂ (a calculated form, as the solid has never been made) and O₂'s fitted energy.", "The relaxed crystal is itself among the listed phases, one built by analogy with a form of TlNiIO₆.", "The magnetic order is undecided, since the lowest states are too close to rank with confidence.", "Occupations of the d shells' natural orbitals, out of 1 for each spin, with U = 2.4 eV on Ni: Ni, majority 0.99 × 3, 0.98 × 2 and minority 0.98 × 3, 0.16 × 2.", "The electrons with a U may settle in several states, and this is the lowest that a search found in this cell.", "It has no gap, as the valence and conduction bands overlap, by at least 0.57 eV.", "With spin–orbit coupling it has no gap, as the valence and conduction bands, of both spins together, overlap by at least 0.30 eV. Without it there is none, as they overlap by at least 0.32 eV. The two overlaps come from different k-points, so a change in them needn't all be the coupling's.", "The crystal comes out as a metal with its U, which suits insulators: a U favours moments, and an order of charges or orbitals that would open a gap can be missed."]}, "run_times": {"relaxation_and_ground_state": ["Our DFT code, r²SCAN+U single point, 10 runs: from 7 s (9 atoms, 150 k-points, light settings) to 46 s (9 atoms, 192 k-points, spin-polarised, light settings) on 4 vCPUs, summing to 4.0 min.", "Our DFT code, r²SCAN+U single point, 6 runs (spin-polarised): from 11 s (18 atoms, 96 k-points, light settings) to 62 s (18 atoms, 600 k-points) on 16 vCPUs, summing to 3.8 min.", "Our DFT code, r²SCAN+U search for the lowest filling of the orbitals, 2 runs (9 atoms, 3×3×3 k-mesh, spin-polarised, light settings): 5 to 14 s each on 4 vCPUs.", "Our DFT code, r²SCAN+U relaxation, 2 runs (9 atoms, 392 k-points): 91 s (12 steps) and 1.7 min (spin-polarised, 11 steps) on 16 vCPUs (Intel Xeon).", "Our DFT code, r²SCAN+U single point with band energies, 3 runs (9 atoms, 1,200 k-points, spin-polarised): from 30 s (bands at 21 k-points) to 2.2 min (bands at 758 k-points) on 16 vCPUs, summing to 4.0 min.", "Our DFT code, r²SCAN+U single point with density of states (9 atoms, 150 k-points, 1,200-point k-mesh for the density of states, spin-polarised): 13 s on 16 vCPUs (AMD EPYC).", "Our DFT code, r²SCAN+U+SOC single point with density of states (9 atoms, 150 k-points, 1,200-point k-mesh for the density of states): 2.2 min on 16 vCPUs (Intel Xeon).", "Our DFT code, r²SCAN+U+SOC single point with band energies (9 atoms, 150 k-points, bands at 19 k-points): 50 s on 16 vCPUs (Intel Xeon).", "Together these used 4.1 vCPU-hours."]}}